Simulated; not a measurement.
{"formula": "InGdO3", "space_group": "Ia-3", "property": "random alloy", "of": {"alloy": "(In1-xGdx)2O3", "x": 0.5}, "method": {"name": "r²SCAN on a special quasirandom cell of 40 atoms, at 0 K and without the entropy of mixing; the gap is HSE06's without spin–orbit coupling, from that cell's highest filled level to its lowest empty one", "program": "The DFT code, and icet 4.0 for the arrangement", "known_error": "In our tests on 31 oxides and halides of Zn, Cd, Ga, In, Ge, Sn or Sb, HSE06's gap was nearly always narrower than the measured one, by 0.55 eV on average."}, "notes": ["The gap is that of one small arrangement, whose outermost levels may lie on a few atoms, so it can differ in a larger cell.", "r²SCAN can choose the wrong magnetic order for an end member, or give one to a crystal that really has none.", "The distances are means over each shared site's 6 nearest atoms.", "In is spread evenly over 2 kinds of site, though real atoms may prefer one."], "structure": {"cell": {"a": 10.488}, "sites": [[{"In": 0.5, "Gd": 0.5}, "8a", 0, 0, 0], [{"In": 0.5, "Gd": 0.5}, "24d", 0.2818, 0, 0.25], ["O", "48e", 0.0975, 0.1414, 0.63]], "relaxed_in": "r²SCAN", "starting_structure": "one between the relaxed In2O3 and Gd2O3, both begun in the structure of In2O3, which is a measured one from the Crystallography Open Database"}, "values": {"band_gap_eV": 3.73, "mixing_energy_meV_per_atom": 44.2, "interaction_parameter_eV_per_shared_site": 0.442, "formation_energy_eV_per_atom": -2.742, "net_spin_moment_μB_per_atom": 0.0, "mean_sizes_of_spin_moments_in_atomic_spheres_μB": {"Gd": 6.84}, "density_g_per_cm3": 7.37, "volume_Å3_per_atom": 14.42, "volume_above_vegards_law_percent": 0.3, "mean_nearest_neighbour_distances_Å": {"In–O": 2.21, "Gd–O": 2.31}}, "ground_state": {"method": "r²SCAN", "program": "dft", "energy_above_hull_meV_per_atom": 49}, "notes_on_the_results": {"notes": ["Among measured and predicted phases the hull is of GdInO3 (P6_3cm), and lies 5 meV per atom below the end members in this structure, from which the mixing energy is taken.", "The cell's spins were started in the ferrimagnetic order that was found for Gd2O3. No other start was tried, so a lower state may exist, and a real alloy's spins may be disordered. The mixing energy is taken from each end member's own lowest state, which for In2O3 has no moments.", "The structure is the supercell's average, in In2O3's symmetry, and the atoms lie up to 0.16 Å from its sites. A learned potential took the relaxation's first steps, and DFT finished it.", "The formation energy is relative to ferromagnetic hcp Gd, tetragonal In and O₂ molecules.", "The crystal lies 49 meV per atom above another structure of this formula, a measured one (COD 7237332) in space group P6_3cm. That structure has a formation energy of −2.791 eV per atom and 14.4 Å³ per atom, and is listed with 30 atoms in its primitive cell. On its own mesh of k-points, that structure's gap is 2.4 eV in r²SCAN (a full calculation may find another magnetic order, and a gap that differs by about 1 eV)."]}, "run_times": {"this_property": ["The learned potential PET-MAD, first guess at the structure, which DFT may not use (40 atoms): 16 s on 4 vCPUs (Intel Xeon).", "r²SCAN single point, 2 runs (40 atoms, spin-polarised): 43 s (3×3×3 k-mesh) and 53 s (16 k-points, light settings) on 4 vCPUs.", "r²SCAN single point (40 atoms, 5×5×5 k-mesh): 3 s on one H100 GPU.", "r²SCAN single point, 65 runs (spin-polarised): from 22 s (40 atoms, 3×3×3 k-mesh, light settings) to 7.7 min (40 atoms, 4×4×4 k-mesh) on 16 vCPUs, summing to 1.7 h.", "r²SCAN relaxation (40 atoms, 3×3×3 k-mesh, 6 steps): 6 s on one H100 GPU.", "r²SCAN relaxation, 4 runs (40 atoms, spin-polarised): from 91 s (3×3×3 k-mesh, 2 steps) to 8.1 min (3×3×3 k-mesh, 5 steps) on 16 vCPUs, summing to 15 min.", "r²SCAN single point with band energies (40 atoms, 3×3×3 k-mesh, bands at 25 k-points): 3 s on one H100 GPU.", "r²SCAN single point with band energies (40 atoms, 3×3×3 k-mesh, bands at 2 k-points): 14 s on 4 vCPUs (Intel Xeon 6975P-C).", "r²SCAN single point with band energies, 4 runs (40 atoms, 4×4×4 k-mesh, spin-polarised): from 3.6 min (bands at 22 k-points) to 15 min (bands at 80 k-points) on 16 vCPUs (AMD EPYC), summing to 30 min.", "The learned potential PET-OMat, first guess at the structure, which DFT may not use (40 atoms): 8 s on 4 vCPUs (Intel Xeon).", "The learned potential PET-OMat, relaxations of the shaken end members, with the choice of their supercell (40 atoms): 20 s on 4 vCPUs (Intel Xeon).", "icet and the learned potential PET-OMat, search for a special quasirandom structure, and its relaxation to start DFT from (40 atoms): 28 s on 4 vCPUs (Intel Xeon).", "HSE06 single point with band energies (40 atoms, 18 k-points, bands at 2 k-points, spin-polarised): 9.1 min on 32 vCPUs (AMD EPYC).", "Together these used 45 vCPU-hours and 11 s of an H100.", "Its runs, timed or not, include those on its pure end members."]}}